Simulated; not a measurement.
{"formula": "MgCo5Zn7", "space_group": "Imm2", "property": "plasma frequency and Fermi velocity", "method": {"name": "r²SCAN", "program": "The DFT code and BoltzTraP2 26.3.1", "known_error": "In our tests on 28 metals, its plasma frequencies missed the measured ones by 13% in the median and were mostly too high, most of all in the magnets Fe and FeSn, at 1.7 and 2.6 times the measured."}, "notes": ["BoltzTraP2 interpolated the bands from 4508 irreducible k-points. The sums over the Fermi surface are at 300 K, without spin–orbit coupling. The plasma frequency is Drude's, unscreened. All electrons are taken to have one mean free path λ, which isn't calculated. Correlations that make electrons heavier are left out.", "These are the figures of the magnetic order that is given, and can change much with that order.", "The remaining notes are on the crystal's structure and ground state.", "r²SCAN puts the magnetic metals Cr, Fe and Co too low in energy beside many of their compounds, so one that has been made can seem unstable, most of all where that element is among its competing phases.", "r²SCAN can give a metal moments that are too large, or that the real one lacks, and can choose the wrong order."], "structure": {"cell": {"a": 4.872, "b": 8.415, "c": 8.499}, "sites": [["Mg", "2a", 0, 0, 0], ["Co", "2b", 0, 0.5, 0.2898], ["Co", "8e", 0.2452, 0.2441, 0.7808], ["Zn", "2a", 0, 0, 0.3395], ["Zn", "2a", 0, 0, 0.6813], ["Zn", "2b", 0, 0.5, 0.7561], ["Zn", "4d", 0, 0.2944, 0.527], ["Zn", "4d", 0, 0.3371, 0.0317]], "relaxed_in": "r²SCAN", "starting_structure": "a calculated one from the Alexandria database"}, "values": {"plasma_frequency_eV": 5.08, "rms_fermi_velocity_1e5_m_per_s": 7.02, "resistivity_times_mean_free_path_1e-16_ohm_m2": 15.2, "lowest_plasma_frequency_eV": 4.09, "highest_plasma_frequency_eV": 5.59, "resistivity_times_mean_free_path_along_best_axis_1e-16_ohm_m2": 12.5, "resistivity_times_mean_free_path_along_worst_axis_1e-16_ohm_m2": 21.0, "spin_polarisation_of_current_percent": 86}, "ground_state": {"method": "r²SCAN", "program": "dft", "energy_above_hull_meV_per_atom": 45, "magnetic_order": "ferromagnetic"}, "notes_on_the_results": {"notes": ["The plasma frequency is 5.59 eV along c, 5.41 along b and 4.09 along a, with a root mean square of 5.08.", "The resistivity times λ is 12.5 × 10⁻¹⁶ Ω m² along b, 14.2 along c and 21.0 along a, with a harmonic mean of 15.2.", "The mean plasma frequency is 4.89 eV for the majority spin and 1.35 eV for the minority spin, which add in squares. In these sums the two spins have 0.18 and 0.09 states per eV and atom, with root-mean-square velocities of 8.36 and 3.18 × 10⁵ m/s. With one relaxation time, the current's spin polarisation is 86%, in favour of the majority spin."]}, "run_times": {"this_property": ["r²SCAN single point with band energies, 18 runs (13 atoms, 600 k-points, spin-polarised): from 76 s (bands at 89 k-points) to 4.0 min (bands at 564 k-points) on 16 vCPUs (Intel Xeon), summing to 54 min.", "BoltzTraP2, band interpolation and Boltzmann transport, 4 runs (13 atoms, 17 bands): from 16 s (89 irreducible k-points) to 42 s (1,408 irreducible k-points) on 4 vCPUs (AMD EPYC), summing to 99 s.", "BoltzTraP2, band interpolation and Boltzmann transport (13 atoms, 17 bands, 4,508 irreducible k-points): 2.3 min on 32 vCPUs (AMD EPYC).", "Together these used 16 vCPU-hours."]}}